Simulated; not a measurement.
{"formula": "CrCl3·6H2O", "space_group": "C2/c", "property": "effective masses", "method": {"name": "r²SCAN+U+rVV10 without spin–orbit coupling or phonons, as the bare bands' conductivity masses, averaged over each edge's carriers at 300 K", "program": "The DFT code and BoltzTraP2 26.3.1"}, "notes": ["A carrier's mass is the harmonic mean over directions.", "The distance to the next band is the least at one k-point, among the states within 0.1 eV of the edge.", "A density-of-states mass is that of one band with both spins which would hold as many carriers.", "The moments are held in their order, which a real crystal may have lost at 300 K. Another order, even of nearly the same energy, can halve or double a heavy mass.", "Values are capped at 50 mₑ. A heavier mass is only rough, and the interpolation's noise can make it far too light.", "These masses can depend strongly on the U, and with the same U two codes differed by a quarter in one of our tests. Real carriers in such a crystal may hop as small polarons, which are left out.", "The remaining notes are on the crystal's structure and ground state.", "In our tests on oxides, the gap in r²SCAN with a U missed measured ones by 0.5 eV on average, and was about as often too wide as too narrow.", "r²SCAN+U+rVV10 can choose the wrong magnetic order, or give one to a crystal that really has none."], "caution": "Some of these results are doubtful; see the notes after them.", "values": {"electron_mass_mₑ": 11, "electron_masses_by_direction_mₑ": {"along c": 4.8, "along b": 15, "normal to the bc plane": "over 50"}, "electron_density_of_states_mass_mₑ": 7.4, "effective_density_of_conduction_states_at_300_K_per_cm3": 5e+20, "conduction_bottom_at": "Γ", "distance_to_the_next_conduction_band_of_its_spin_eV": 0.0, "distance_to_the_conduction_bottom_of_the_other_spin_eV": 0.85, "hole_mass_mₑ": 11, "hole_masses_by_direction_mₑ": {"along c": 6.8, "along b": 15, "normal to the bc plane": 22}, "hole_density_of_states_mass_mₑ": 10, "effective_density_of_valence_states_at_300_K_per_cm3": 8.1e+20, "valence_top_at": "Γ", "distance_to_the_next_valence_band_of_its_spin_eV": 0.0, "distance_to_the_valence_top_of_the_other_spin_eV": 0.56}, "structure": {"cell": {"a": 12.068, "b": 6.496, "c": 11.562, "beta": 94.58}, "sites": [["Cr", "4c", 0.25, 0.25, 0], ["O", "8f", 0.1044, 0.1891, 0.0657], ["O", "8f", 0.0786, 0.2451, 0.5679], ["O", "8f", 0.1982, 0.4774, 0.4365], ["H", "8f", 0.0366, 0.2081, 0.0106], ["H", "8f", 0.0887, 0.2609, 0.1375], ["H", "8f", 0.0662, 0.31, 0.642], ["H", "8f", 0.1514, 0.4789, 0.3633], ["H", "8f", 0.1127, 0.1118, 0.5864], ["H", "8f", 0.1601, 0.3865, 0.4901], ["Cl", "4e", 0, 0.4439, 0.25], ["Cl", "8f", 0.1854, 0.0838, 0.8319]], "relaxed_in": "r²SCAN+U+rVV10 (U = 1 eV on Cr)", "starting_structure": "a calculated one from the Materials Cloud three-dimensional crystals database, as copied in the data set Massive Atomic Diversity"}, "ground_state": {"method": "r²SCAN+U+rVV10", "program": "dft", "energy_above_hull_meV_per_atom": 0, "magnetic_order": "ferromagnetic", "kind_of_order_is_decided_in_this_method": false}, "notes_on_the_results": {"notes": ["Electrons, whose edge lies at Γ: 4.82 mₑ along c, 15.1 along b and 380 normal to the bc plane, with a harmonic mean of 10.9. Their density-of-states mass, that of one band with both spins which would hold as many carriers as all their valleys do, is 7.40 mₑ. At the edge's own wavevector, the next band of its spin lies 0.16 eV higher. Among the states within 0.1 eV of the edge, that vertical distance falls to zero. The other spin's edge lies about 0.85 eV higher.", "Two bands of one spin meet at the valence top, to within 5 meV.", "The remaining notes are on the crystal's structure and ground state.", "The magnetic order is undecided, since the lowest states are too close to rank with confidence.", "The gap depends on the order: in r²SCAN+U+rVV10 and on the same k-points, another state, with opposed spins and no net moment, has a gap that is 0.13 eV wider."], "on_the_method": {"known_error": "We have no test on magnets or on crystals of molecules or on bands as narrow as its electrons' and holes', whose masses depend strongly on the functional and the U, and whose real carriers often hop as small polarons."}}, "run_times": {"this_property": ["r²SCAN+U+rVV10 single point with band energies, 5 runs (44 atoms, 96 k-points, spin-polarised): from 25 s (bands at 36 k-points) to 90 s (bands at 320 k-points) on 16 vCPUs (AMD EPYC), summing to 5.5 min.", "BoltzTraP2, band interpolation and Boltzmann transport (44 atoms, 8 bands, 527 irreducible k-points): 5 s on 4 vCPUs (AMD EPYC).", "Together these used 88 vCPU-minutes."]}}